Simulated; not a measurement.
{"formula": "ZnTe", "space_group": "F-43m", "property": "large polarons", "method": {"name": "r²SCAN+rVV10, by Fröhlich's model and Feynman's solution of it, from the band masses, the Born charges and the vibrations at Γ, with the response to a field in r²SCAN", "program": "dft", "known_error": "In our tests on six simple semiconductors and halides, the electrons' coupling lay within 20% of the value that follows from measurements in five (listed by Devreese, arXiv:cond-mat/0004497) and was half of it in CuCl (whose measured phonon we took from memory), and holes, edges of d or f bands and compounds of Pb, Bi or Po weren't tested."}, "notes": ["Spin–orbit coupling is left out. Where an edge is made of the levels of Te, other than s levels, it can change that carrier's mass severalfold, and the other values change with the mass.", "Masses are in electron masses, at the polar phonons' energy from each band edge, and α is the Fröhlich coupling. The model leaves out short-range forces, which can trap a carrier whatever its α.", "The remaining notes are on the crystal's structure and ground state.", "The gap in r²SCAN+rVV10 is typically 20 to 30% too narrow, by our tests.", "With spin–orbit coupling a gap in r²SCAN+rVV10 is usually too narrow, so it needn't be nearer the real one than the gap without."], "structure": {"cell": {"a": 6.082}, "sites": [["Zn", "4a", 0, 0, 0], ["Te", "4c", 0.25, 0.25, 0.25]], "relaxed_in": "r²SCAN+rVV10", "starting_structure": "a calculated one from the Materials Project"}, "values": {"electron_frohlich_coupling": 0.237, "electron_polaron_binding_meV": 6.1, "electron_polaron_mass_m_e": 0.12, "hole_frohlich_coupling": 0.497, "hole_polaron_binding_meV": 13, "hole_polaron_mass_m_e": 0.52, "mean_longitudinal_polar_phonon_meV": 26}, "ground_state": {"method": "r²SCAN+rVV10", "program": "dft", "energy_above_hull_meV_per_atom": 0, "magnetic_order": "none"}, "notes_on_the_results": {"notes": ["ε∞ is 7.83 and ε₀ is 10.3, and 1/ε∞ − 1/ε₀, as a mean over directions, is 0.0307. The longitudinal polar modes that screen most lie at about 26 meV.", "Electrons, at Γ: the conductivity mass is 0.11, and α uses ⟨√m⟩² = 0.11. Summed over the polar modes, α is 0.24, and with a mean phonon of 26 meV the length √(ħ/2mω) is 36.2 Å. The polaron is bound by 6.1 meV, and its mass is 0.12.", "Holes, at Γ: the conductivity mass is 0.48, and α uses ⟨√m⟩² = 0.50, over 3 bands. Summed over the polar modes, α is 0.50, and with a mean phonon of 26 meV the length √(ħ/2mω) is 17.3 Å. The polaron is bound by 12.9 meV, and its mass is 0.52. By direction and band, the masses run from about 0.088 to 2.6 or more, so one mass stands for them only roughly.", "Each band within 0.12 eV of an edge is calculated out to 0.4 Å⁻¹ from it, and interpolated smoothly between the calculated directions. The conductivity mass is from the carriers' mean squared speed in those bands, by Boltzmann's weights. Their kT is set to two fifths of the phonons' energy, so that a parabolic band's current would be carried at that energy.", "For the coupling and the range of masses, a band is taken as a parabola in each direction, which understates α and the polaron's mass where it flattens further out. Where it doesn't reach the phonons' energy, the parabola is fitted where it comes nearest to that, and is rough. In the coupling, a split-off band counts by its Boltzmann factor at 300 K, or is left out if it's over 0.04 eV away and flat in some direction. A polaron's mass is the conductivity mass times the factor that Feynman's whole solution gives for the ellipsoid that best fits its band.", "The remaining notes are on the crystal's structure and ground state.", "The crystal's relaxation began in space group P3_1 with 6 atoms in the primitive cell, and ended within 0.03 Å of the higher symmetry of space group F-43m."]}, "run_times": {"this_property": ["r²SCAN+rVV10 finite-difference Γ-point phonons with their ground state (2 atoms, 7×7×7 k-mesh): 87 s on 4 vCPUs (AMD EPYC).", "r²SCAN DFPT permittivity and Born charges with their ground state (2 atoms, 7×7×7 k-mesh, 8×8×8 k-mesh for the field's response in a reduced basis): 71 s on 4 vCPUs (AMD EPYC).", "r²SCAN+rVV10 single point with band energies, 2 runs (2 atoms, 6×6×6 k-mesh): 5 s (bands at 56 k-points) and 12 s (bands at 169 k-points) on 4 vCPUs.", "Together these used 12 vCPU-minutes."]}}